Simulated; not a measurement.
{"formula": "NaPb2GaO6", "space_group": "R3", "property": "Bader charges", "method": {"name": "r²SCAN, with Bader's analysis of the density", "program": "our DFT code", "known_error": "In our tests on over 100 crystals, our DFT code's and VASP's mean charges of an element differed by 0.01 e in the median, and by about 0.3 e at most, in perchlorates, where our DFT code's match a calculation with all the electrons."}, "notes": ["A Bader charge is not an oxidation state: in a salt it's usually smaller, and in an alloy it also counts how the atoms share the space.", "Our own script averages the atoms' charges, and gives any maximum of the density on a bond between two like atoms of a non-metal or metalloid to those atoms.", "The values leave out spin–orbit coupling."], "structure": {"cell": {"a": 5.463, "c": 14.597}, "sites": [["Na", "3a", 0, 0, 0], ["Pb", "3a", 0, 0, 0.2157], ["Pb", "3a", 0, 0, 0.7209], ["Ga", "3a", 0, 0, 0.5139], ["O", "9b", 0.027, 0.3349, 0.1164], ["O", "9b", 0.0631, 0.6801, 0.2729]], "relaxed_in": "r²SCAN", "starting_structure": "a calculated one from the Alexandria database"}, "values": {"mean_charges_e": {"Na": 0.87, "Pb": 2.11, "Ga": 1.99, "O": -1.18}, "mean_basin_volumes_Å3": {"Na": 7.4, "Pb": 14.7, "Ga": 7.3, "O": 13.6}}, "ground_state": {"method": "r²SCAN", "program": "our DFT code", "energy_above_hull_meV_per_atom": 21, "magnetic_order": "none"}, "notes_on_the_results": {"notes": ["The remaining notes are on the crystal's structure and ground state.", "At its size, the gap in r²SCAN is typically 20 to 40% too narrow, by our tests, and can be under half the real one."]}, "run_times": {"this_property": ["Our DFT code, r²SCAN single point with Bader charges (10 atoms, 7×7×7 k-mesh): 31 s on 4 vCPUs (Intel Xeon)."]}}